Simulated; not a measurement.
{"formula": "K4LiNp3O12", "space_group": "I4/mmm", "property": "magnetic ground state among collinear orders", "method": {"name": "r²SCAN+U (U = 1 eV on Np)", "program": "dft", "known_error": "Our tests don't give its error for the magnetic order of a compound of Np or Pu, and it can choose the wrong order, or give one to a crystal that really has none."}, "notes": ["The moments are spins alone, and a site's is that within a sphere whose radius is about 0.4 of its atom's shortest bond.", "A label such as Np2 counts that element's sites, in the structure's order.", "The values with spin–orbit coupling rest on a further run, with no atom moved and the spins started along c. All the others leave it out. A small change in an actinide's spin doesn't show that the coupling matters little.", "The moments on neptunium are the spins alone, without the orbital moment, which opposes the spin and is usually as large or larger. The real moments on neptunium, and their order, may be quite different, or they may vanish.", "With spin–orbit coupling a gap in r²SCAN+U is usually too narrow, so it needn't be nearer the real one than the gap without.", "With a U, an order of the f orbitals can distort a crystal far more than it really does."], "caution": "Some of these results are doubtful; see the notes after them.", "values": {"magnetic_order": "antiferromagnetic", "kind_of_order_is_decided_in_this_method": true, "net_moment_μB_per_formula_unit": 0.0, "site_moments_μB": {"Np2": [0.92, -0.92], "O3": [0.05, -0.05]}, "with_spin_orbit": {"sizes_of_spin_moments_μB": {"Np": {"from": 0.0, "to": 0.86}}}, "without_it_on_the_same_k_points": {"sizes_of_spin_moments_μB": {"Np": {"from": 0.0, "to": 0.92}}}, "list_of_orders": [{"order": "the ground state's order (spins opposed in all of the Np2–Np2 pairs at 4.25 Å and all at 6.02 Å)", "energy_meV_per_magnetic_atom": -8.5}, {"order": "spins opposed in all of the Np2–Np2 pairs at 4.25 Å and none at 6.02 Å", "energy_meV_per_magnetic_atom": -8.2}, {"order": "spins opposed in all of the Np2–Np2 pairs at 4.25 Å and half at 6.02 Å", "energy_meV_per_magnetic_atom": -8.0}, {"order": "spins opposed in half of the Np2–Np2 pairs at 4.25 Å and half at 6.02 Å", "energy_meV_per_magnetic_atom": -3.8}, {"order": "parallel spins", "energy_meV_per_magnetic_atom": 0}]}, "structure": {"cell": {"a": 8.508, "c": 8.501}, "sites": [["K", "8f", 0.25, 0.25, 0.25], ["Li", "2a", 0, 0, 0], ["Np", "2b", 0, 0, 0.5], ["Np", "4c", 0, 0.5, 0], ["O", "4d", 0, 0.5, 0.25], ["O", "4e", 0, 0, 0.2789], ["O", "8i", 0.2787, 0, 0], ["O", "8j", 0.2566, 0.5, 0]], "relaxed_in": "r²SCAN+U (U = 1 eV on Np)", "starting_structure": "a calculated one from the Alexandria database"}, "ground_state": {"method": "r²SCAN+U", "program": "dft", "energy_above_hull_meV_per_atom": 10}, "notes_on_the_results": {"notes": ["By their coarse meshes of k-points, the list's energies can be several meV off.", "The crystal's relaxation began in space group Im-3m with 20 atoms in the primitive cell, and didn't keep that symmetry.", "Spins are opposed in all of the Np2–Np2 pairs at 4.25 Å and in all at 6.02 Å. The spins form alternating (101) layers, 3.0 Å apart. In the usual cubic axes of the undistorted crystal, they are (110) layers. The pairs that O bridges at over 140° are Np–O–Np at 4.25 Å (180°), all opposed.", "This is the lowest state found from eight collinear starts. The list's distances and energies, per magnetic atom, are from rougher runs with fewer k-points, on the structure relaxed from parallel spins. With the full k-points, and relaxed only where that promised a gain, this state lies 8.6 meV per magnetic atom below parallel spins. Relaxing this order promised next to no gain, so its structure is the one to which the parallel start relaxed. The list leaves out further states, from 0.0 up. The atoms that count as magnetic here are 2/3 of the Np.", "The electrons with a U may settle in several states, and this is the lowest that a search found in this cell. The orbitals with a U have less symmetry than the starting structure, and the atoms were free to follow. A run that starts from free atoms' orbitals, with high parallel spins, ends instead in a metal. That lies 14 meV per atom above the lowest state that a search of the orbitals finds, with both on a starting guess that a learned potential had relaxed and DFT hadn't."]}}